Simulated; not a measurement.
{"formula": "V4Mo2Cr3", "space_group": "P-3m1", "property": "magnetic moments under pressure", "method": {"name": "r²SCAN, from cells of slightly less and more volume with the shape and atoms relaxed, at 0 K", "program": "dft", "known_error": "In our tests of r²SCAN on three strongly magnetic metals, the net moment's fall with pressure was within 12% of the measured one in two of them, but three times too small in YFe₂, and in 29 crystals whose d ln m/d ln V was 1 or more, another meta-GGA found no magnetic order in half, and typically differed by a factor of two in the rest."}, "notes": ["r²SCAN can give V, Cr or Mn moments that are too large, or that the real metal lacks, and may then make it far too soft. In one test, on ten metals in which a third or more of the atoms were of those elements and had at least 1 μB, three bulk moduli were 24 to 43% below the measured ones, and the rest within 18%.", "The remaining notes are on the crystal's structure and ground state.", "r²SCAN puts the magnetic metals Cr, Fe and Co too low in energy beside many of their compounds, so one that has been made can seem unstable, most of all where that element is among its competing phases.", "r²SCAN can give a metal moments that are too large, or that the real one lacks, and can choose the wrong order."], "structure": {"cell": {"a": 4.196, "c": 7.944}, "sites": [["V", "2c", 0, 0, 0.3321], ["V", "2d", "1/3", "2/3", 0.1096], ["Mo", "2d", "1/3", "2/3", 0.777], ["Cr", "1a", 0, 0, 0], ["Cr", "2d", "1/3", "2/3", 0.4491]], "relaxed_in": "r²SCAN", "starting_structure": "a calculated one from the Alexandria database"}, "values": {"log_moment_slope_with_log_volume": 6.05, "hydrostatic_bulk_modulus_GPa": 141}, "ground_state": {"method": "r²SCAN", "program": "dft", "energy_above_hull_meV_per_atom": 65, "magnetic_order": "ferrimagnetic"}, "notes_on_the_results": {"notes": ["With 2% less and more volume (steps of 0.02 in ln V), and the shape and atoms relaxed, in the same magnetic order, the pressure changes by +2.88 and −2.76 GPa, which is a bulk modulus of 141 GPa. Each 1% of volume changes a by 0.28% and c by 0.43%.", "The integral of the spin density's size, which is 1.11 μB per atom, changes by −13.35% when squeezed and by +10.86% when stretched, so d ln m/d ln V is 6.05. The net moment changes by −0.145 and +0.093 μB per formula unit."]}, "run_times": {"this_property": ["r²SCAN relaxation in a fixed cell, 5 runs (9 atoms, 972 k-points, spin-polarised): from 32 s (3 steps) to 71 s (4 steps) on 16 vCPUs, summing to 4.0 min."]}}